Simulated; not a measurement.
{"formula": "CdSiN2", "space_group": "Pna2_1", "property": "infrared spectrum", "method": {"name": "r²SCAN, from the harmonic vibrations at Γ and the Born charges", "program": "dft", "known_error": "In our tests of r²SCAN on 200 measured infrared and Raman lines of 41 crystals, half of the frequencies were within 1.6% and nine in ten within 7%, soft ones worst, but no intensity was compared with a measurement."}, "notes": ["By symmetry, the optical modes are 12A2, seen in Raman spectra alone; and 11A1 + 11B1 + 11B2, seen in both Raman and infrared spectra.", "Only a few kinds of bond are examined in naming a mode's motion, so it may also stretch others.", "The lines are at their harmonic, transverse frequencies. Stability away from Γ wasn't calculated. Intensities are areas, averaged over directions and for a mole of the formula as it's written. A relative one has the largest as 100, and is null where symmetry forbids the line. Brackets give the direction of the field that is absorbed. Only the main shares of the kinetic energy are given.", "The remaining notes are on the crystal's structure and ground state.", "The gap in r²SCAN is typically 20 to 30% too narrow, by our tests."], "caution": "Some of these results are doubtful; see the notes after them.", "values": {"infrared_active_lines": 33, "strongest_line_cm-1": 881, "its_intensity_km_per_mol": 671, "total_intensity_km_per_mol": 4530, "highest_polar_longitudinal_frequency_cm-1": 1018, "lines": [{"frequency_cm-1": 94, "symmetry": "A1 (∥ c)", "relative_intensity": 0, "raman_active": true, "kinetic_energy": "Cd 96%"}, {"frequency_cm-1": 103, "symmetry": "A2", "relative_intensity": null, "raman_active": true, "kinetic_energy": "Cd 94%"}, {"frequency_cm-1": 110, "symmetry": "B1 (∥ a)", "relative_intensity": 0, "raman_active": true, "kinetic_energy": "Cd 90%"}, {"frequency_cm-1": 112, "symmetry": "A2", "relative_intensity": null, "raman_active": true, "kinetic_energy": "Cd 93%"}, {"frequency_cm-1": 126, "symmetry": "A1 (∥ c)", "relative_intensity": 0, "raman_active": true, "kinetic_energy": "Cd 94%"}, {"frequency_cm-1": 129, "symmetry": "B2 (∥ b)", "relative_intensity": 0, "raman_active": true, "kinetic_energy": "Cd 96%"}, {"frequency_cm-1": 132, "symmetry": "B1 (∥ a)", "relative_intensity": 0, "raman_active": true, "kinetic_energy": "Cd 95%"}, {"frequency_cm-1": 136, "symmetry": "A2", "relative_intensity": null, "raman_active": true, "kinetic_energy": "Cd 97%"}, {"frequency_cm-1": 138, "symmetry": "B2 (∥ b)", "relative_intensity": 0, "raman_active": true, "kinetic_energy": "Cd 98%"}, {"frequency_cm-1": 200, "symmetry": "B1 (∥ a)", "relative_intensity": 12, "raman_active": true, "kinetic_energy": "Si 38%, Cd 33%, N 29%"}, {"frequency_cm-1": 214, "symmetry": "A1 (∥ c)", "relative_intensity": 16, "raman_active": true, "kinetic_energy": "Si 37%, Cd 33%, N 30%"}, {"frequency_cm-1": 236, "symmetry": "B2 (∥ b)", "relative_intensity": 15, "raman_active": true, "kinetic_energy": "Si 38%, Cd 33%, N 29%"}, {"frequency_cm-1": 290, "symmetry": "A1 (∥ c)", "relative_intensity": 0, "raman_active": true, "kinetic_energy": "Si 59%, N 36%"}, {"frequency_cm-1": 293, "symmetry": "A2", "relative_intensity": null, "raman_active": true, "kinetic_energy": "Si 57%, N 36%"}, {"frequency_cm-1": 354, "symmetry": "B1 (∥ a)", "relative_intensity": 1, "raman_active": true, "kinetic_energy": "N 55%, Si 35%"}, {"frequency_cm-1": 361, "symmetry": "A2", "relative_intensity": null, "raman_active": true, "kinetic_energy": "N 60%, Si 34%"}, {"frequency_cm-1": 380, "symmetry": "A2", "relative_intensity": null, "raman_active": true, "kinetic_energy": "N 74%, Si 25%"}, {"frequency_cm-1": 387, "symmetry": "B2 (∥ b)", "relative_intensity": 3, "raman_active": true, "kinetic_energy": "N 68%, Si 29%"}, {"frequency_cm-1": 408, "symmetry": "B1 (∥ a)", "relative_intensity": 0, "raman_active": true, "kinetic_energy": "N 71%, Si 25%"}, {"frequency_cm-1": 419, "symmetry": "A1 (∥ c)", "relative_intensity": 1, "raman_active": true, "kinetic_energy": "N 97%"}, {"frequency_cm-1": 452, "symmetry": "A1 (∥ c)", "relative_intensity": 3, "raman_active": true, "kinetic_energy": "N 69%, Si 29%"}, {"frequency_cm-1": 463, "symmetry": "B1 (∥ a)", "relative_intensity": 15, "raman_active": true, "kinetic_energy": "N 66%, Si 33%"}, {"frequency_cm-1": 475, "symmetry": "B2 (∥ b)", "relative_intensity": 7, "raman_active": true, "kinetic_energy": "N 95%"}, {"frequency_cm-1": 512, "symmetry": "A1 (∥ c)", "relative_intensity": 38, "raman_active": true, "kinetic_energy": "Si 55%, N 45%"}, {"frequency_cm-1": 513, "symmetry": "A2", "relative_intensity": null, "raman_active": true, "kinetic_energy": "N 94%"}, {"frequency_cm-1": 521, "symmetry": "B2 (∥ b)", "relative_intensity": 10, "raman_active": true, "kinetic_energy": "Si 66%, N 33%"}, {"frequency_cm-1": 540, "symmetry": "B1 (∥ a)", "relative_intensity": 58, "raman_active": true, "kinetic_energy": "N 71%, Si 28%"}, {"frequency_cm-1": 546, "symmetry": "A2", "relative_intensity": null, "raman_active": true, "kinetic_energy": "Si 58%, N 42%"}, {"frequency_cm-1": 573, "symmetry": "B2 (∥ b)", "relative_intensity": 0, "raman_active": true, "kinetic_energy": "N 76%, Si 23%"}, {"frequency_cm-1": 576, "symmetry": "A1 (∥ c)", "relative_intensity": 4, "raman_active": true, "kinetic_energy": "N 97%"}, {"frequency_cm-1": 579, "symmetry": "A2", "relative_intensity": null, "raman_active": true, "kinetic_energy": "N 64%, Si 36%"}, {"frequency_cm-1": 628, "symmetry": "B1 (∥ a)", "relative_intensity": 18, "raman_active": true, "kinetic_energy": "N 63%, Si 37%"}, {"frequency_cm-1": 654, "symmetry": "B2 (∥ b)", "relative_intensity": 6, "raman_active": true, "kinetic_energy": "N 50%, Si 50%", "motion": "stretches Si–N"}, {"frequency_cm-1": 660, "symmetry": "A1 (∥ c)", "relative_intensity": 74, "raman_active": true, "kinetic_energy": "Si 57%, N 42%", "motion": "stretches Si–N"}, {"frequency_cm-1": 680, "symmetry": "B2 (∥ b)", "relative_intensity": 95, "raman_active": true, "kinetic_energy": "Si 52%, N 48%", "motion": "stretches Si–N"}, {"frequency_cm-1": 708, "symmetry": "A2", "relative_intensity": null, "raman_active": true, "kinetic_energy": "N 55%, Si 45%", "motion": "stretches Si–N"}, {"frequency_cm-1": 727, "symmetry": "B1 (∥ a)", "relative_intensity": 0, "raman_active": true, "kinetic_energy": "N 53%, Si 47%", "motion": "stretches Si–N"}, {"frequency_cm-1": 874, "symmetry": "A1 (∥ c)", "relative_intensity": 0, "raman_active": true, "kinetic_energy": "N 79%, Si 21%", "motion": "stretches Si–N"}, {"frequency_cm-1": 881, "symmetry": "B1 (∥ a)", "relative_intensity": 100, "raman_active": true, "kinetic_energy": "N 80%, Si 20%", "motion": "stretches Si–N"}, {"frequency_cm-1": 883, "symmetry": "B2 (∥ b)", "relative_intensity": 76, "raman_active": true, "kinetic_energy": "N 83%, Si 17%", "motion": "stretches Si–N"}, {"frequency_cm-1": 917, "symmetry": "A2", "relative_intensity": null, "raman_active": true, "kinetic_energy": "N 80%, Si 20%", "motion": "stretches Si–N"}, {"frequency_cm-1": 927, "symmetry": "A1 (∥ c)", "relative_intensity": 97, "raman_active": true, "kinetic_energy": "N 81%, Si 19%", "motion": "stretches Si–N"}, {"frequency_cm-1": 935, "symmetry": "A2", "relative_intensity": null, "raman_active": true, "kinetic_energy": "N 85%, Si 15%", "motion": "stretches Si–N"}, {"frequency_cm-1": 938, "symmetry": "B2 (∥ b)", "relative_intensity": 12, "raman_active": true, "kinetic_energy": "N 97%", "motion": "stretches Si–N"}, {"frequency_cm-1": 968, "symmetry": "B1 (∥ a)", "relative_intensity": 12, "raman_active": true, "kinetic_energy": "N 85%", "motion": "stretches Si–N"}]}, "structure": {"cell": {"a": 5.379, "b": 6.714, "c": 5.25}, "sites": [["Cd", "4a", 0.0756, 0.1241, 0], ["Si", "4a", 0.0628, 0.6248, 0.0036], ["N", "4a", 0.0375, 0.5801, 0.3303], ["N", "4a", 0.1244, 0.1696, 0.4274]], "relaxed_in": "r²SCAN", "starting_structure": "a calculated one from the Alexandria database"}, "ground_state": {"method": "r²SCAN", "program": "dft", "energy_above_hull_meV_per_atom": 17, "magnetic_order": "none"}, "notes_on_the_results": {"notes": ["The second strongest line, at 927 cm⁻¹, is 97% as strong as the strongest, so a small error could make them change places.", "The Born charges, as means over directions and each element's atoms, are 2.22 for Cd, 3.27 for Si and −2.75 for N. A line's dipole needn't follow from the mean Born charges, since their principal values run from −3.58 to −2.18 for N.", "The remaining notes are on the crystal's structure and ground state.", "Learned potentials relaxed some other structures of this formula and put them higher, and DFT didn't calculate them, so one may still be lower."]}, "run_times": {"this_property": ["r²SCAN DFPT Γ-point phonons, permittivity and Born charges with their ground state (16 atoms, 72 k-points, further k-points of its own for the field's response): 54 s on 16 vCPUs (Intel Xeon)."]}}